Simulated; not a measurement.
{"formula": "Ce6Pu4O19", "space_group": "Cm", "property": "a calculation that gave no result", "of": {"calculation": "relaxation and ground state"}, "method": {"name": "r²SCAN+U (U = 1 eV on Ce and 1 eV on Pu)", "program": "dft"}, "structure": {"left_out_as_possibly_compressed": true, "relaxed_in": null, "starting_structure": "a guess, made by putting other elements into another crystal's structure, and relaxing or resizing it with learned potentials"}, "notes_on_the_results": {"notes": ["It was stopped before it finished."]}, "run_times": {"relaxation_and_ground_state": ["The learned potential PET-OMat, first guess at the structure, which DFT may not use (29 atoms): 9 s on 4 vCPUs (Intel Xeon).", "r²SCAN+U single point, 59 runs (spin-polarised): from 3.5 min to 70 min (both of those: 29 atoms, 75 k-points, light settings) on 16 vCPUs (Intel Xeon), summing to 17 h.", "r²SCAN+U single point, 9 runs (spin-polarised): from 8.7 min (58 atoms, 45 k-points, light settings) to 1.7 h (116 atoms, 24 k-points, light settings) on 32 vCPUs (Intel Xeon), summing to 9.8 h.", "r²SCAN+U search for the lowest filling of the orbitals (29 atoms, 12 k-points, spin-polarised, light settings): 45 min on 4 vCPUs (Intel Xeon).", "r²SCAN+U relaxation, with its SCF unconverged (29 atoms, 96 k-points, spin-polarised): 14 min on 16 vCPUs (Intel Xeon).", "r²SCAN+U relaxation (29 atoms, 96 k-points, spin-polarised, 11 steps): 1.8 h on 32 vCPUs (Intel Xeon).", "r²SCAN+U single point, with its SCF unconverged, 8 runs (spin-polarised): from 12 min (29 atoms, 75 k-points, light settings) to 52 min (29 atoms, 320 k-points) on 16 vCPUs (Intel Xeon), summing to 4.4 h.", "r²SCAN+U single point, with its SCF unconverged, 7 runs (spin-polarised): from 27 min (29 atoms, 320 k-points) to 2.1 h (116 atoms, 80 k-points) on 32 vCPUs (Intel Xeon), summing to 7.7 h.", "r²SCAN+U single point, out of memory, 4 runs (spin-polarised): from 4 s (116 atoms, 24 k-points, light settings) to 6 s (58 atoms, 160 k-points) on 32 vCPUs (Intel Xeon), summing to 19 s.", "Together these used 968 vCPU-hours."]}}